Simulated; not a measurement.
{"formula": "Ta2NbTe2S4", "space_group": "P3m1", "property": "magnetic ground state among collinear orders", "method": {"name": "r²SCAN+rVV10", "program": "dft", "known_error": "On metals with no moment on V to Ni or in an f shell in our tests, it told rightly whether a magnet has a net moment or is an antiferromagnet in 4 of 7, gave moments to 7 of 18 that have no magnetic order, and made weak magnets' moments several times too large. Its competing phases and elements may have used any of our builds. Put on one zero, their energies agreed within 0.13 meV per atom in nine of ten, but about one magnetic run in fifty ended in another state."}, "notes": ["The moments are spins alone, and a site's is that within a sphere whose radius is about 0.4 of its atom's shortest bond.", "A label such as Ta1 counts that element's sites, in the structure's order.", "The values with spin–orbit coupling rest on a further run, with no atom moved and the spins started along c. All the others leave it out.", "The magnetic orders were compared without spin–orbit coupling, which is strong on Ta, and can change which is lowest.", "r²SCAN+rVV10 can give a metal moments that are too large, or that the real one lacks, and can choose the wrong order."], "caution": "Some of these results are doubtful; see the notes after them.", "values": {"magnetic_order": "ferrimagnetic", "kind_of_order_is_decided_in_this_method": false, "net_moment_μB_per_formula_unit": 0.53, "magnetisation_T": 0.031, "site_moments_μB": {"Ta1": 0.31, "Ta2": 0.3, "Nb": -0.34, "Te1": -0.08, "Te2": -0.07}, "spin_polarisation_at_fermi_level_percent": -55, "with_spin_orbit": {"sizes_of_spin_moments_μB": {"Ta": 0.26, "Nb": 0.35}, "net_spin_moment_μB_per_formula_unit": 0.35}, "without_it_on_the_same_k_points": {"sizes_of_spin_moments_μB": {"Ta": 0.31, "Nb": 0.4}, "net_spin_moment_μB_per_formula_unit": 0.46}, "list_of_orders": [{"order": "the ground state's order (spins opposed in all of the Nb–Ta2 pairs at 7.08 Å and all of the Nb–Ta1 pairs at 7.36 Å)", "energy_meV_per_magnetic_atom": -1.3}, {"order": "spins opposed in all of the Nb–Ta2 pairs at 7.08 Å and none of the Nb–Ta1 pairs at 7.36 Å", "energy_meV_per_magnetic_atom": -0.7}, {"order": "spins opposed in none of the Nb–Ta2 pairs at 7.08 Å and all of the Nb–Ta1 pairs at 7.36 Å", "energy_meV_per_magnetic_atom": -0.6}, {"order": "parallel spins", "energy_meV_per_magnetic_atom": 0}]}, "structure": {"cell": {"a": 3.387, "c": 20.253}, "sites": [["Ta", "1a", 0, 0, 0], ["Ta", "1b", "1/3", "2/3", 0.3017], ["Nb", "1a", 0, 0, 0.6373], ["Te", "1b", "1/3", "2/3", 0.5389], ["Te", "1b", "1/3", "2/3", 0.7355], ["S", "1a", 0, 0, 0.2261], ["S", "1a", 0, 0, 0.3779], ["S", "1b", "1/3", "2/3", 0.0757], ["S", "1b", "1/3", "2/3", 0.9239]], "relaxed_in": "r²SCAN+rVV10", "starting_structure": "a calculated one from the Alexandria database"}, "ground_state": {"method": "r²SCAN+rVV10", "program": "dft", "energy_above_hull_meV_per_atom": 119}, "notes_on_the_results": {"notes": ["By their coarse meshes of k-points, the list's energies can be several meV off.", "The polarisation is averaged over about 0.1 eV, and is negative since it favours the minority spin.", "The magnetic order is undecided, since the lowest states are too close to rank with confidence. One of them has opposed spins and no net moment, and the values are for another. Spins are parallel out to 6.77 Å, and opposed in all of the Nb–Ta2 pairs at 7.07 Å and in none of the Ta1–Ta2 pairs at 7.25 Å.", "This is the lowest state found from 18 collinear starts. The list's distances and energies, per Ta or Nb atom, are from rougher runs with fewer k-points, on the structure relaxed from parallel spins. With the two compared states relaxed and with the full k-points, this state lies 1.6 meV per Ta or Nb atom below parallel spins. The list leaves out further states, from +3.2 up."]}}